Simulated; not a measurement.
{"material": "Cu₃Au(111) on Ru-ended RuSi(111) (caesium chloride structure)", "family": "metal films on silicides and a germanide", "design": {"metal": "Cu3Au(111)", "substrate": "RuSi(111):Ru"}, "interface": "Cu₃Au(111) on Ru-ended RuSi(111) (caesium chloride structure)", "metal_structure": "L1₂", "model": "A clean film on a clean face, at 0 K. It is strained to a common cell with at least six of its atoms to a layer, and never to a smaller one or a multiple of that, even where the two lattices match, so it usually meets the face at many different sites. The work of adhesion is the work to part them, or twice the metal's surface energy if that is less. The contact angle follows from it by the Young–Dupré equation.", "method": "r²SCAN+rVV10 with PAW at 450 eV, in the DFT code. The learned potential PET-MAD searched for the face's reconstruction and the film's placing, and DFT relaxed the lowest that it found, with the ceramic's lower half held and the film's outer layers rigid. There is no dipole correction. Each material's crystal and surface energy, and an insulator's band edges, were calculated once beforehand, and aren't among this design's timed runs.", "check_against_measurements": {"summary": "No measurement of wetting was found for these crystals, so the values are unchecked. On insulating oxides and halides, the same method's changes were 0.73 J/m² off, against 0.84 for predicting none.", "properties": {}}, "known_limit": "The work to part is the strained film's, while the metal's surface energy is the unstrained one. The contact angle, the cap on the work of adhesion and any interface energy therefore mix the two, and may be biased where the strain changes the film's area by over 5%, as it does in this cell. The size of that bias wasn't calculated.", "warnings": ["This face's ending names its highest atoms, or an ionic crystal's highest cation, which needn't make up its whole outer plane.", "The film is perfectly ordered, and none of its elements is let gather at a face. Its contact angle is only formal."], "caution": "Some of these results are doubtful; see the notes after them.", "work_of_adhesion_J_per_m2": 2.88, "work_to_part_J_per_m2": 2.88, "work_to_part_before_sides_relax_J_per_m2": 3.76, "work_to_part_by_PET_MAD_J_per_m2": 2.56, "given_back_as_sides_relax_J_per_m2": {"film": 0.83, "ceramic": 0.05}, "contact_angle_degrees": 40, "metal_surface_energy_J_per_m2": 1.63, "ceramic_surface_energy_mean_of_both_faces_J_per_m2": 2.55, "first_layer_above_highest_ceramic_atom_angstrom": 1.7, "first_layer_to_nearest_ceramic_atom": {"Au–Ru": {"least_angstrom": 2.75, "mean_angstrom": 2.79, "film_atoms": 4, "film_atoms_near_the_least": 4, "near_means_within_angstrom": 0.35}, "Au–Si": {"least_angstrom": 2.52, "mean_angstrom": 2.71, "film_atoms": 4, "film_atoms_near_the_least": 3, "near_means_within_angstrom": 0.35}, "Cu–Ru": {"least_angstrom": 2.38, "mean_angstrom": 2.6, "film_atoms": 12, "film_atoms_near_the_least": 10, "near_means_within_angstrom": 0.35}, "Cu–Si": {"least_angstrom": 2.4, "mean_angstrom": 2.92, "film_atoms": 12, "film_atoms_near_the_least": 4, "near_means_within_angstrom": 0.35}}, "in_the_top_angstrom_of_a_cell_of_the_bare_face": "1 Ru and 1 Si", "area_angstrom2": 102.5, "film_principal_strains": [0.0353, 0.0353], "angle_as_laid_between_film_shortest_in_plane_bond_and_face_shortest_repeat_degrees": 19.1, "k_mesh": [3, 3, 1], "crystals": ["RuSi is indexed in Pm-3m, with a = 2.908 Å, as DFT relaxed it. It started from the Materials Project's entry mp-381, which PET-MAD relaxed first.", "Cu₃Au is indexed in Pm-3m, with a = 3.716 Å, as DFT relaxed it. It started from the Crystallography Open Database's entry 9013496, which PET-MAD relaxed first."], "structure_relaxed_by_PET_MAD": {"cell_angstrom": [[-10.282, 3.562, 0.0], [2.056, -10.685, 0.0], [0.0, 0.0, 26.583]], "elements": ["Ru", "Ru", "Ru", "Ru", "Ru", "Ru", "Ru", "Si", "Si", "Si", "Si", "Si", "Si", "Si", "Ru", "Ru", "Ru", "Ru", "Ru", "Ru", "Ru", "Si", "Si", "Si", "Si", "Si", "Si", "Si", "Ru", "Ru", "Ru", "Ru", "Ru", "Ru", "Ru", "Si", "Si", "Si", "Si", "Si", "Si", "Si", "Ru", "Ru", "Ru", "Ru", "Ru", "Ru", "Ru", "Si", "Si", "Si", "Si", "Si", "Si", "Si", "Ru", "Ru", "Ru", "Ru", "Ru", "Ru", "Ru", "Si", "Si", "Si", "Si", "Si", "Si", "Si", "Cu", "Cu", "Cu", "Cu", "Cu", "Cu", "Cu", "Cu", "Cu", "Cu", "Cu", "Cu", "Au", "Au", "Au", "Au", "Cu", "Cu", "Cu", "Cu", "Cu", "Cu", "Cu", "Cu", "Cu", "Cu", "Cu", "Cu", "Au", "Au", "Au", "Au", "Cu", "Cu", "Cu", "Cu", "Cu", "Cu", "Cu", "Cu", "Cu", "Cu", "Cu", "Cu", "Au", "Au", "Au", "Au", "Cu", "Cu", "Cu", "Cu", "Cu", "Cu", "Cu", "Cu", "Cu", "Cu", "Cu", "Cu", "Au", "Au", "Au", "Au"], "positions_angstrom": [[-0.043, -9.554, 12.856], [-2.06, -5.913, 12.876], [-4.049, -2.467, 12.825], [-6.27, -5.934, 12.916], [-8.128, -2.331, 12.857], [-0.009, -2.36, 12.848], [-6.187, 1.208, 12.912], [-4.184, -7.095, 12.338], [-6.14, -3.582, 12.134], [-8.221, 0.034, 12.142], [0.032, -7.111, 12.226], [-2.001, -3.586, 12.154], [-4.156, -0.046, 12.307], [-0.042, 0.002, 12.167], [-2.061, -8.304, 11.203], [-4.138, -4.79, 11.213], [-6.124, -1.18, 11.22], [-8.253, -4.728, 11.22], [0.027, -4.755, 11.223], [-2.062, -1.205, 11.179], [-8.228, 2.382, 11.211], [-0.032, -9.499, 10.488], [-2.062, -5.963, 10.495], [-4.107, -2.382, 10.443], [-6.176, -5.943, 10.518], [-8.214, -2.371, 10.466], [-0.001, -2.365, 10.459], [-6.154, 1.205, 10.518], [-4.119, -7.129, 9.574], [-6.175, -3.563, 9.588], [-8.214, 0.0, 9.592], [-0.0, -7.115, 9.585], [-2.054, -3.586, 9.592], [-4.114, 0.004, 9.573], [-0.0, 0.015, 9.591], [-2.056, -8.311, 8.771], [-4.113, -4.749, 8.771], [-6.169, -1.187, 8.771], [-8.225, -4.749, 8.771], [0.0, -4.749, 8.771], [-2.056, -1.187, 8.771], [-8.225, 2.374, 8.771], [0.0, -9.498, 7.965], [-2.056, -5.936, 7.965], [-4.113, -2.374, 7.965], [-6.169, -5.936, 7.965], [-8.225, -2.374, 7.965], [0.0, -2.374, 7.965], [-6.169, 1.187, 7.965], [-4.112, -7.124, 7.002], [-6.169, -3.562, 7.002], [-8.225, -0.0, 7.002], [0.0, -7.124, 7.002], [-2.056, -3.562, 7.002], [-4.112, -0.0, 7.002], [-10.282, 3.562, 7.002], [-2.056, -8.311, 6.351], [-4.112, -4.749, 6.351], [-6.169, -1.188, 6.351], [-8.225, -4.749, 6.351], [0.0, -4.749, 6.351], [-2.056, -1.188, 6.351], [-8.225, 2.374, 6.351], [0.0, -9.498, 5.5], [-2.056, -5.936, 5.5], [-4.112, -2.375, 5.5], [-6.169, -5.936, 5.5], [-8.225, -2.375, 5.5], [0.0, -2.375, 5.5], [-6.169, 1.187, 5.5], [-13.601, -4.018, 14.574], [-14.353, 0.728, 15.229], [-8.19, -6.972, 14.567], [-10.238, -1.268, 13.997], [-13.961, -8.174, 14.227], [-14.384, -1.562, 14.246], [-8.087, -9.256, 15.248], [-8.533, -4.674, 14.037], [-12.337, -6.215, 14.637], [-12.245, -0.131, 14.559], [-5.877, -7.999, 14.518], [-8.65, -2.552, 15.358], [-5.982, -10.659, 14.68], [-6.324, -3.71, 14.671], [-10.505, -8.175, 14.625], [-10.968, -3.876, 14.702], [-6.374, -9.121, 16.906], [-7.46, -3.979, 16.957], [-11.708, -7.368, 16.83], [-12.699, -2.086, 16.156], [-8.025, -0.929, 17.024], [-7.005, -6.482, 16.705], [-12.948, 0.756, 16.998], [-12.253, -4.728, 16.806], [-3.936, -9.902, 16.313], [-4.943, -4.656, 16.783], [-9.191, -8.092, 16.952], [-10.355, -2.997, 17.017], [-10.636, -0.457, 16.768], [-9.591, -5.545, 16.625], [-5.631, -1.871, 16.86], [-4.483, -7.268, 16.804], [-4.472, -11.503, 18.937], [-5.5, -6.16, 18.937], [-9.613, -9.722, 18.937], [-10.641, -4.38, 18.937], [-4.986, -8.832, 18.937], [-6.014, -3.489, 18.937], [-10.127, -7.051, 18.937], [-11.155, -1.708, 18.937], [-7.043, -10.613, 18.937], [-8.071, -5.27, 18.937], [-12.184, -8.832, 18.937], [-13.212, -3.489, 18.937], [-12.698, -6.16, 18.937], [-13.726, -0.818, 18.937], [-7.557, -7.941, 18.937], [-8.585, -2.599, 18.937], [-13.726, -4.973, 21.082], [-14.754, 0.369, 21.082], [-8.585, -6.754, 21.082], [-9.613, -1.412, 21.082], [-13.212, -7.644, 21.082], [-14.24, -2.302, 21.082], [-8.071, -9.425, 21.082], [-9.099, -4.083, 21.082], [-11.155, -5.864, 21.082], [-12.183, -0.521, 21.082], [-6.014, -7.644, 21.082], [-7.042, -2.302, 21.082], [-5.5, -10.316, 21.082], [-6.528, -4.973, 21.082], [-10.641, -8.535, 21.082], [-11.669, -3.192, 21.082]]}, "structure_relaxed_by_DFT": {"cell_angstrom": [[-10.282, 3.562, 0.0], [2.056, -10.685, 0.0], [0.0, 0.0, 26.583]], "elements": ["Ru", "Ru", "Ru", "Ru", "Ru", "Ru", "Ru", "Si", "Si", "Si", "Si", "Si", "Si", "Si", "Ru", "Ru", "Ru", "Ru", "Ru", "Ru", "Ru", "Si", "Si", "Si", "Si", "Si", "Si", "Si", "Ru", "Ru", "Ru", "Ru", "Ru", "Ru", "Ru", "Si", "Si", "Si", "Si", "Si", "Si", "Si", "Ru", "Ru", "Ru", "Ru", "Ru", "Ru", "Ru", "Si", "Si", "Si", "Si", "Si", "Si", "Si", "Ru", "Ru", "Ru", "Ru", "Ru", "Ru", "Ru", "Si", "Si", "Si", "Si", "Si", "Si", "Si", "Cu", "Cu", "Cu", "Cu", "Cu", "Cu", "Cu", "Cu", "Cu", "Cu", "Cu", "Cu", "Au", "Au", "Au", "Au", "Cu", "Cu", "Cu", "Cu", "Cu", "Cu", "Cu", "Cu", "Cu", "Cu", "Cu", "Cu", "Au", "Au", "Au", "Au", "Cu", "Cu", "Cu", "Cu", "Cu", "Cu", "Cu", "Cu", "Cu", "Cu", "Cu", "Cu", "Au", "Au", "Au", "Au", "Cu", "Cu", "Cu", "Cu", "Cu", "Cu", "Cu", "Cu", "Cu", "Cu", "Cu", "Cu", "Au", "Au", "Au", "Au"], "positions_angstrom": [[-0.035, -9.567, 12.837], [-2.064, -5.904, 12.832], [-4.067, -2.404, 12.787], [-6.256, -5.925, 12.881], [-8.137, -2.325, 12.815], [-0.036, -2.375, 12.802], [-6.193, 1.206, 12.865], [-4.172, -7.092, 12.287], [-6.136, -3.566, 12.084], [-8.237, 0.036, 12.099], [0.036, -7.111, 12.174], [-2.032, -3.581, 12.112], [-4.173, -0.007, 12.208], [-0.025, -0.006, 12.128], [-2.058, -8.305, 11.19], [-4.135, -4.76, 11.191], [-6.149, -1.184, 11.167], [-8.25, -4.736, 11.2], [0.021, -4.749, 11.189], [-2.061, -1.204, 11.154], [-8.238, 2.382, 11.189], [-0.024, -9.5, 10.466], [-2.066, -5.958, 10.462], [-4.114, -2.374, 10.412], [-6.171, -5.942, 10.485], [-8.228, -2.378, 10.435], [-0.003, -2.365, 10.419], [-6.157, 1.208, 10.48], [-4.118, -7.125, 9.585], [-6.18, -3.568, 9.575], [-8.219, 0.006, 9.578], [-0.002, -7.118, 9.584], [-2.058, -3.588, 9.582], [-4.113, 0.01, 9.576], [0.0, 0.017, 9.584], [-2.056, -8.311, 8.771], [-4.113, -4.749, 8.771], [-6.169, -1.187, 8.771], [-8.225, -4.749, 8.771], [0.0, -4.749, 8.771], [-2.056, -1.187, 8.771], [-8.225, 2.374, 8.771], [0.0, -9.498, 7.965], [-2.056, -5.936, 7.965], [-4.113, -2.374, 7.965], [-6.169, -5.936, 7.965], [-8.225, -2.374, 7.965], [0.0, -2.374, 7.965], [-6.169, 1.187, 7.965], [-4.112, -7.124, 7.002], [-6.169, -3.562, 7.002], [-8.225, -0.0, 7.002], [0.0, -7.124, 7.002], [-2.056, -3.562, 7.002], [-4.112, -0.0, 7.002], [-10.282, 3.562, 7.002], [-2.056, -8.311, 6.351], [-4.112, -4.749, 6.351], [-6.169, -1.188, 6.351], [-8.225, -4.749, 6.351], [0.0, -4.749, 6.351], [-2.056, -1.188, 6.351], [-8.225, 2.374, 6.351], [0.0, -9.498, 5.5], [-2.056, -5.936, 5.5], [-4.112, -2.375, 5.5], [-6.169, -5.936, 5.5], [-8.225, -2.375, 5.5], [0.0, -2.375, 5.5], [-6.169, 1.187, 5.5], [-13.566, -4.04, 14.529], [-14.342, 0.635, 15.158], [-8.206, -6.963, 14.525], [-10.233, -1.267, 13.982], [-13.926, -8.136, 14.276], [-14.397, -1.68, 14.338], [-8.092, -9.252, 15.168], [-8.529, -4.674, 14.026], [-12.339, -6.234, 14.599], [-12.245, -0.177, 14.528], [-5.864, -7.975, 14.519], [-8.643, -2.545, 15.302], [-5.966, -10.636, 14.621], [-6.323, -3.693, 14.596], [-10.51, -8.208, 14.571], [-10.95, -3.863, 14.642], [-6.385, -9.133, 16.823], [-7.466, -3.989, 16.868], [-11.692, -7.379, 16.76], [-12.721, -2.079, 16.28], [-7.995, -0.93, 16.943], [-6.994, -6.478, 16.644], [-12.927, 0.791, 16.906], [-12.244, -4.719, 16.728], [-3.926, -9.933, 16.352], [-4.994, -4.683, 16.723], [-9.168, -8.075, 16.865], [-10.358, -2.998, 16.94], [-10.603, -0.456, 16.69], [-9.6, -5.547, 16.528], [-5.613, -1.912, 16.783], [-4.49, -7.29, 16.73], [-4.468, -11.506, 18.835], [-5.496, -6.164, 18.835], [-9.608, -9.726, 18.835], [-10.636, -4.383, 18.835], [-4.982, -8.835, 18.835], [-6.01, -3.493, 18.835], [-10.122, -7.054, 18.835], [-11.151, -1.712, 18.835], [-7.038, -10.616, 18.835], [-8.066, -5.273, 18.835], [-12.179, -8.835, 18.835], [-13.207, -3.492, 18.835], [-12.693, -6.164, 18.836], [-13.721, -0.821, 18.836], [-7.552, -7.945, 18.836], [-8.58, -2.602, 18.836], [-13.721, -4.977, 20.981], [-14.749, 0.366, 20.981], [-8.58, -6.758, 20.981], [-9.608, -1.415, 20.981], [-13.207, -7.648, 20.981], [-14.235, -2.305, 20.981], [-8.066, -9.429, 20.981], [-9.094, -4.086, 20.981], [-11.151, -5.867, 20.981], [-12.179, -0.524, 20.981], [-6.01, -7.648, 20.981], [-7.038, -2.305, 20.981], [-5.496, -10.319, 20.981], [-6.524, -4.977, 20.981], [-10.637, -8.538, 20.981], [-11.665, -3.196, 20.981]]}, "notes_on_the_results": {"warnings": ["The first layer's atoms have moved sideways against one another by 0.8 Å in rms, so that layer has turned or rearranged under the rest of the film, and the results are for that structure. In PET-MAD this placing takes 2.56 J/m² to part, against a median of 2.49 for all 16."]}, "run_times": ["search of a film's placings with PET-MAD (134 atoms): 191 s on 16 vCPUs (AMD EPYC).", "r²SCAN+rVV10 relaxation of a slab, 6 runs (64 to 134 atoms): 82 to 2,201 s each on 16 vCPUs (AMD EPYC, Intel Xeon)."]}